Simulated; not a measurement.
{"formula": "C7H7NO6Sr", "space_group": "P-1", "property": "point defect", "of": {"defect": "S on O's site", "site": ["O", "2i", 0.0275, 0.9023, 0.3335]}, "method": {"name": "r²SCAN+rVV10 supercell at one k-point, searched from several starting structures in PBEsol, corrected for its size, and set against HSE06's band edges", "program": "VASP 6.6.1, with our DFT code for the band edges and the permittivity, and pydefect 0.10.1 for the correction"}, "notes": ["An electron that might trap itself beside it wasn't sought. Only the nearest neighbours are listed, so longer bonds may be left out.", "The remaining notes are on the crystal's structure and ground state.", "The gap in r²SCAN+rVV10 is typically 20 to 30% too narrow, by our tests."], "caution": "Some of these results are doubtful; see the notes after them.", "structure": {"cell": {"a": 7.656, "b": 7.966, "c": 8.036, "alpha": 88.43, "beta": 71.37, "gamma": 72.68}, "sites": [["Sr", "2i", 0.1929, 0.151, 0.369], ["C", "2i", 0.1304, 0.872, 0.1738], ["C", "2i", 0.1762, 0.6948, 0.0844], ["C", "2i", 0.1825, 0.6757, 0.9114], ["C", "2i", 0.2108, 0.4854, 0.6554], ["C", "2i", 0.211, 0.5436, 0.1752], ["C", "2i", 0.2239, 0.5077, 0.8353], ["C", "2i", 0.2608, 0.3639, 0.9358], ["O", "2i", 0.0275, 0.9023, 0.3335], ["O", "2i", 0.1325, 0.6229, 0.5915], ["O", "2i", 0.201, 0.9846, 0.0864], ["O", "2i", 0.2743, 0.3331, 0.5788], ["O", "2i", 0.3518, 0.8509, 0.4703], ["O", "2i", 0.4445, 0.9351, 0.7574], ["N", "2i", 0.2533, 0.3809, 0.1033], ["H", "2i", 0.1478, 0.7902, 0.8385], ["H", "2i", 0.2021, 0.5553, 0.3124], ["H", "2i", 0.2924, 0.2313, 0.8803], ["H", "2i", 0.2794, 0.7664, 0.5071], ["H", "2i", 0.3558, 0.9411, 0.8785], ["H", "2i", 0.3782, 0.9192, 0.6766], ["H", "2i", 0.4899, 0.7836, 0.4284]], "relaxed_in": "r²SCAN+rVV10", "starting_structure": "a measured one from the Crystallography Open Database"}, "values": {"stable_charges": null, "transition_levels": null, "formation_energy_with_fermi_level_at_valence_band_top_eV": null, "formation_energy_with_fermi_level_in_mid_gap_eV": null}, "ground_state": {"method": "r²SCAN+rVV10", "program": "our DFT code", "energy_above_hull_meV_per_atom": 145, "magnetic_order": "none"}, "notes_on_the_results": {"notes": ["Charges from +2 to −2 were calculated, in a supercell of 88 atoms whose images lie 9.2 Å apart. There, at one mean-value k-point, away from Γ, VASP relaxed 18 defect structures with PBEsol, and then, with r²SCAN+rVV10, the best at each charge that the defect held. A relaxation stops, often at its first step in the second functional, once it is predicted to gain under 4 meV more in the first or 8 meV in the second, and that gain is counted. One that runs out of steps may have up to 50 meV left. The size correction (after Kumagai and Oba) uses a static permittivity of 3.7 to 5.4 by axis. Of three sites it is on the one that is lowest at a charge of 0, by 0.02 and 0.17 eV in PBEsol. Its other charges were started only there, and on another site its levels may differ. Of the six sites that O has, only three were calculated.", "The band edges are HSE06's, by our DFT code, 4.8 eV apart. Aligned by the mean electrostatic potential, HSE06's valence-band top lies 0.67 eV below r²SCAN+rVV10's, and its conduction-band bottom 0.45 eV above r²SCAN+rVV10's, whose gap is 3.65 eV with the supercell's settings. Unless it is said below, a deep level stays put while those edges move, so its depth changes by that edge's shift.", "The defect's levels aren't settled, since at a charge of +2 a run didn't finish or didn't settle.", "The study goes on without counting those runs of the defect, so none of the numbers below is settled. As the Fermi level rises through the gap, the defect's charge goes from +1 to 0. (+1/0) lies 0.87 eV above the valence-band top and 3.90 eV below the conduction-band bottom.", "At a charge of 0, it has 1 C at 1.70 Å, where O had 1 C at 1.26 Å, and lies 0.6 Å off the site, and one O atom has moved 0.9 Å off its site. At a charge of +1, with one unpaired electron and 59% of the atoms' spin on one S, it has 1 C at 1.70 Å, where O had 1 C at 1.26 Å, and lies 0.8 Å off the site.", "Formation energy, not settled: 1.03 eV with the Fermi level in mid-gap (0.16 eV at the valence-band top and 1.03 eV at the conduction-band bottom), with chemical potentials, counted from the elements at 0 K, of −0.09 eV for S and −2.43 eV for O, in equilibrium with elemental C, solid H₂O from the Materials Project, solid (NH₄)₂CO₃·H₂O from OQMD, solid (NH₄)₂S₅ from the Materials Project and solid (NH₄)₂S from OQMD. By these energies the crystal can't form from H₂, N₂ and O₂ at 1000 K and 1 bar (−0.71 eV for H, −1.03 eV for N and −1.10 eV for O), so, of the growths that its competing phases allow, the one that needs the least of those gases is taken, whether or not it is the best. These energies put the crystal 145 meV per atom above its competing phases of other formulas, so it is taken as level with them, which narrows the chemical potentials' range or fixes them.", "At a charge of +1 the defect can capture an electron from the conduction-band bottom, which frees 3.90 eV. Its luminescence isn't settled, since its levels aren't, so these numbers are only for information. The atoms then move, by 3.1 amu^½ Å in mass-weighted distance, and give 0.76 eV to phonons, so the emission peaks at 3.13 eV. Of that relaxation, 0.30 eV is the correction for the cell's size, mostly for the ions' polarisation beyond it. The motion and its forces are only those within the cell. By the forces that set off that motion, the phonons' mean energy is 79 meV, and so the Huang–Rhys factor is 9.7. That makes the band 0.58 eV wide at half its height in the cold, and 0.60 eV at 300 K. The two states' parabolas cross 3.2 eV up, which is the classical barrier to capture without light. Any error in HSE06's gap passes into these energies.", "At a charge of +2 at least one starting structure didn't settle, or rearranged the whole cell, and is left out."], "on_the_method": {"known_error": "This sort of defect wasn't checked systematically, but donors' levels deeper than 0.1 eV were 0.4 eV from measured ones on average, and anion vacancies' 0.6 eV; formation energies were 0.5 eV off for Schottky and Frenkel pairs, nearly all in halides, and a like calculation of neutral oxygen vacancies was 0.8 eV off."}}, "run_times": {"this_property": ["Our DFT code, r²SCAN single point, 2 runs (44 atoms): 8 s (3×3×3 k-mesh) and 19 s (96 k-points) on 16 vCPUs (AMD EPYC).", "Our DFT code, r²SCAN single point with band energies, 3 runs (44 atoms, 3×3×3 k-mesh): from 11 s (bands at 15 k-points) to 22 s (bands at 124 k-points) on 16 vCPUs (AMD EPYC), summing to 50 s.", "Our DFT code, HSE06 single point with band energies (44 atoms, 12 k-points, bands at 5 k-points): 4.3 min on 16 vCPUs (Intel Xeon).", "Our DFT code, r²SCAN single point with band energies (44 atoms, 48 k-points, bands at 4 k-points): 18 s on 16 vCPUs (Intel Xeon).", "Our DFT code, r²SCAN DFPT Γ-point phonons, permittivity and Born charges with their ground state (44 atoms, 3×3×3 k-mesh, further k-points of its own for the field's response): 2.6 min on 16 vCPUs (Intel Xeon).", "pydefect, finite-size charge corrections, 16 runs: 2 s each on 4 vCPUs (AMD EPYC), summing to 32 s.", "Its runs, timed or not, include those on the perfect crystal, and any on an element, but not those behind its hull of competing phases."]}}